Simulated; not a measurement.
{"formula": "Sr2CoRuO6", "space_group": "C2/m", "property": "refractive index and optical absorption", "method": {"name": "r²SCAN+U by independent particles, moved to HSE06's gap, without excitons, local fields, phonons or spin–orbit coupling", "program": "dft", "known_error": "We have no test on magnets, and in our tests on 54 other crystals with direct gaps over 1.2 eV, it missed the refractive index measured below the gap by 3% on average."}, "notes": ["The onsets share the error of HSE06's gap. In our tests on 44 magnetic insulators of 3d metals, HSE06 missed the measured gap, mostly an edge of absorption, by 0.7 eV on average, and was usually too wide.", "The remaining notes are on the crystal's structure and ground state.", "r²SCAN+U can choose the wrong magnetic order, or give one to a crystal that really has none."], "caution": "Some of these results are doubtful; see the notes after them.", "structure": {"cell": {"a": 7.563, "b": 8.01, "c": 5.456, "beta": 133.59}, "sites": [["Sr", "4g", 0, 0.2493, 0], ["Co", "2c", 0, 0, 0.5], ["Ru", "2d", 0, 0.5, 0.5], ["O", "4h", 0, 0.2575, 0.5], ["O", "4i", 0.2135, 0, 0.4365], ["O", "4i", 0.2884, 0, 0.0131]], "relaxed_in": "r²SCAN+U (U = 2.3 eV on Co)", "starting_structure": "a calculated one from the Alexandria database"}, "values": {"refractive_index_at_long_wavelengths": 2.58, "electronic_permittivity": 6.64, "refractive_index_at_589_nm": 2.99, "refractive_index_at_589_nm_by_polarisation": {"along b": 2.67, "nearly perpendicular to the ab plane": 2.69, "at 3° from a": 3.52}, "birefringence_at_long_wavelengths": 0.359, "birefringence_at_589_nm": 0.85, "abbe_number": null, "onset_of_direct_absorption_at_1_per_μm_eV": 2.43, "onset_above_band_gap_eV": 0.27, "onset_of_direct_absorption_at_10_per_μm_eV": 2.48, "direct_absorption_at_589_nm_per_μm": 0, "efficiency_of_an_ideal_solar_cell_0.5_μm_thick_by_direct_absorption_percent": 12.8}, "ground_state": {"method": "r²SCAN+U", "program": "dft", "energy_above_hull_meV_per_atom": 0, "magnetic_order": "antiferromagnetic", "kind_of_order_is_decided_in_this_method": false}, "notes_on_the_results": {"notes": ["Every transition is moved up by 1.46 eV, which makes the least direct gap 2.17 eV, as in HSE06. That is also its band gap, to within 0.02 eV.", "The transition across r²SCAN+U's least direct gap is forbidden or nearly so: its Kane energy 2|p|²/m is under 0.01 eV. No transition at that point up to 3.0 eV higher has a mean Kane energy of 1 eV.", "Some polarisation reaches 1 per μm at 2.42 eV, and at 2.66 eV all of them do, a spread of 0.24 eV. The first polarisation lies along a and the last nearly perpendicular to the ab plane, 87° apart.", "Up to 9 eV, the mean ε₂, smoothed by 0.1 eV, has peaks of 7.3 at 2.7 eV, 5.4 at 3.3 eV, 9.5 at 4.2 eV and 5.5 at 6.6 eV.", "The mean index rises by 0.9183 from 656 to 486 nm, for an Abbe number of 2.2, which doesn't count, since the crystal absorbs at or near those wavelengths.", "Sunlight (AM1.5G) offers 11.4 mA/cm² above the band gap of 2.16 eV, of which a film 500 nm thick on a mirror, with no reflection at its front, absorbs 7.5. With only the radiative loss of a perfect absorber with that gap, a film's efficiency would be 12.8%. That is as uncertain as the absorption near the edge.", "The shift exceeds the gap that it corrects, so the strength of the absorption near the edge is uncertain. Where that absorption is strong, the index is uncertain too, even at long wavelengths. In a magnet one shift for all transitions is crude, and those within an ion's own shell, which colour many such crystals, are missing.", "HSE06 can hold up moments and open a false gap in a compound of a 4d or 5d metal that is really a metal, as many ruthenates and molybdates are.", "The remaining notes are on the crystal's structure and ground state.", "The crystal's relaxation began in space group P2_1/c with 20 atoms in the primitive cell, and ended within 0.03 Å of the higher symmetry of space group C2/m.", "The crystal has moments on Ru, which has no U, and in our tests on such compounds the gap in r²SCAN+U was typically a third of HSE06's.", "The ground state leaves out spin–orbit coupling, which is strong on Ru, and can change or remove the moments, and with them the order and any gap."]}, "run_times": {"this_property": ["HSE06 single point with band energies (20 atoms, 36 k-points, bands at 8 k-points, spin-polarised): 66 s on 16 vCPUs (AMD EPYC).", "r²SCAN+U single point with independent-particle optics (20 atoms, 192 k-points, 96-point k-mesh for the optics, 184 bands, k·p interpolation between the k-points, spin-polarised): 2.2 min on 16 vCPUs (AMD EPYC).", "r²SCAN+U single point with independent-particle optics (20 atoms, 192 k-points, 1 k-point for the optics, 66 empty bands, spin-polarised): 1.9 min on 16 vCPUs (AMD EPYC).", "Together these used 84 vCPU-minutes."]}}